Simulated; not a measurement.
{"formula": "ScFe6Si6", "space_group": "P6/mmm", "property": "orbital make-up of the electronic states", "method": {"name": "r²SCAN, with Löwdin's projections of the states", "program": "our DFT code", "known_error": "In our tests on 61 crystals, our DFT code and VASP agreed within 0.05 eV on a centre and 1 point on a share nine times in ten, but another choice of orbitals often changes a share by 10 to 60% of itself, and typically moves a centre by 0.1 eV, or by 0.3 for an early metal's d and 0.7 for a metal's p."}, "notes": ["Our DFT code projects the states on free atoms' orbitals, made orthogonal by Löwdin's method, and our own script averages over energy, so counts and shares are approximate.", "A shell's centre is the mean energy of the middle 80% of its filled states, over all its element's atoms, and its marks are the means around their 10% and 90% points. Its count includes its share of the bonds, so a formally empty shell has one too.", "Energies are from the Fermi level, and states are counted down to −12 eV, or −17 for Sc 3d and Si 3p. A shell may have gaps between its marks, so its centre is a mean and needn't be a level. Weight in a distant band can pull a mark far out, and the centre too.", "Densities of states are of both spins, and are converged to about 5%, except beside narrow peaks and in dips. Those at the Fermi level are averaged over about 0.1 eV, so beside a steep edge they take in its tail.", "The rest of the states lies in shells that aren't named, such as most elements' outer s, or in no orbital, as between the atoms. Most metals' empty p shells aren't projected on, so their neighbours' counts and shares take in part of that weight.", "The d shell of Sc is wide enough to take in part of the neighbours' states, so its weight in the filled states and at the Fermi level can be too high.", "The remaining notes are on the crystal's structure and ground state.", "r²SCAN puts the magnetic metals Cr, Fe and Co too low in energy beside many of their compounds, so one that has been made can seem unstable, most of all where that element is among its competing phases.", "r²SCAN can give a metal moments that are too large, or that the real one lacks, and can choose the wrong order."], "values": {"filled_shells": {"Sc 3d": {"electrons_per_atom": 2.1, "centre_eV": -2.82, "lower_mark_eV": -7.6, "upper_mark_eV": -0.4}, "Fe 3d": {"electrons_per_atom": 6.9, "centre_eV": -2.97, "lower_mark_eV": -5.3, "upper_mark_eV": -1.1}, "Si 3p": {"electrons_per_atom": 3.0, "centre_eV": -4.48, "lower_mark_eV": -8.7, "upper_mark_eV": -1.5}}, "states_at_the_fermi_level_per_eV_per_atom": 0.38, "mean_states_per_eV_per_atom_in_ranges_from_the_fermi_level": {"−1.5 to 0 eV": 0.46, "−0.3 to 0 eV": 0.51, "0 to 0.3 eV": 0.37, "0 to 1.5 eV": 0.69}, "shares_at_the_fermi_level_percent": {"Fe 3d": 62, "Si 3p": 16, "Sc 3d": 14, "the rest": 8}, "states_at_the_fermi_level_per_eV_per_atom_of_its_element": {"Sc 3d": 0.69, "Fe 3d": 0.51, "Si 3p": 0.13}}, "structure": {"cell": {"a": 4.897, "c": 7.835}, "sites": [["Sc", "1a", 0, 0, 0], ["Fe", "6i", 0.5, 0, 0.2497], ["Si", "2c", "1/3", "2/3", 0], ["Si", "2d", "1/3", "2/3", 0.5], ["Si", "2e", 0, 0, 0.3478]], "relaxed_in": "r²SCAN", "starting_structure": "a guess, made by putting other elements into another crystal's structure, and relaxing or resizing it with learned potentials"}, "ground_state": {"method": "r²SCAN", "program": "our DFT code", "energy_above_hull_meV_per_atom": 5, "magnetic_order": "antiferromagnetic"}, "notes_on_the_results": {"notes": ["Within 1.5 eV of the Fermi level the density of states, per eV and atom and averaged over about 0.1 eV, is highest (1.32) at +1.00 eV. It stays above half of that from +0.63 to +1.18 eV. Within 1.5 eV of the Fermi level it is lowest (0.21) at −0.75 eV."]}, "run_times": {"this_property": ["Our DFT code, r²SCAN single point with density of states (13 atoms, 405 k-points, 2,304-point k-mesh for the density of states, spin-polarised): 82 s on 16 vCPUs (Intel Xeon)."]}}